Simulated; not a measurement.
{"formula": "K3GeO3(NH2)", "space_group": "P-1", "property": "band gap", "method": {"name": "HSE06, without phonons or spin–orbit coupling, but for the values that name the coupling", "program": "dft"}, "notes": ["Coordinates of k are in the reciprocal axes of the conventional cell."], "values": {"band_gap_eV": 5.0, "gap_type": "indirect", "valence_top_at": "zone-boundary point k = (0.5, 0.5, −0.5)", "conduction_bottom_at": "Γ", "least_direct_gap_eV": 5.07, "least_direct_gap_at": "Γ", "band_gap_with_spin_orbit_eV": 5.0}, "structure": {"cell": {"a": 6.36, "b": 6.663, "c": 7.18, "alpha": 96.88, "beta": 102.04, "gamma": 91.74}, "sites": [["K", "2i", 0.1522, 0.1969, 0.4831], ["K", "2i", 0.2176, 0.5216, 0.8702], ["K", "2i", 0.2638, 0.0889, 0.0285], ["Ge", "2i", 0.2904, 0.7039, 0.3076], ["O", "2i", 0.0676, 0.8477, 0.2386], ["O", "2i", 0.2237, 0.4442, 0.2418], ["O", "2i", 0.4951, 0.2192, 0.7925], ["N", "2i", 0.356, 0.7486, 0.5821], ["H", "2i", 0.4019, 0.8976, 0.6318], ["H", "2i", 0.4866, 0.6686, 0.6344]], "relaxed_in": "r²SCAN", "starting_structure": "a calculated one from the Materials Project"}, "ground_state": {"method": "r²SCAN", "program": "dft", "energy_above_hull_meV_per_atom": 0, "band_gap_eV": 3.97, "magnetic_order": "none"}, "notes_on_the_results": {"notes": ["Spin–orbit coupling doesn't change the gap in r²SCAN on this structure, and so is taken not to change HSE06's."], "on_the_method": {"known_error": "In our tests on crystals other than halides to which it gave 4 to 6 eV, HSE06 missed 14 measured band gaps by 0.4 eV on average, nearly always too narrow, and 28 edges of absorption by as much, either way."}}, "run_times": {"this_property": ["HSE06 single point with band energies (20 atoms, 18 k-points, bands at 6 k-points): 23 s on 16 vCPUs (AMD EPYC).", "r²SCAN+SOC single point with band energies (20 atoms, 36 k-points, with a search for the band edges over many further k-points): 17 s on 16 vCPUs (AMD EPYC).", "Together these used 11 vCPU-minutes.", "Of these, the runs added for a study of the band edges with spin–orbit coupling (methods run: r²SCAN+SOC) used 4.5 vCPU-minutes.", "A calculation may also rest on runs that weren't added for it."]}}